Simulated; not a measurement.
{"formula": "La2Zn6In", "space_group": "P-3m1", "property": "plasma frequency and Fermi velocity", "method": {"name": "r²SCAN", "program": "The DFT code and BoltzTraP2 26.3.1", "known_error": "In our tests on 28 metals, its plasma frequencies missed the measured ones by 13% in the median and were mostly too high, most of all in the magnets Fe and FeSn, at 1.7 and 2.6 times the measured."}, "notes": ["BoltzTraP2 interpolated the bands from 1024 irreducible k-points. The sums over the Fermi surface are at 300 K, without spin–orbit coupling. The plasma frequency is Drude's, unscreened. All electrons are taken to have one mean free path λ, which isn't calculated. Correlations that make electrons heavier are left out."], "structure": {"cell": {"a": 5.971, "c": 5.945}, "sites": [["La", "2d", "1/3", "2/3", 0.1606], ["Zn", "6i", 0.183, 0.817, 0.647], ["In", "1a", 0, 0, 0]], "relaxed_in": "r²SCAN", "starting_structure": "a calculated one from the Alexandria database"}, "values": {"plasma_frequency_eV": 4.11, "rms_fermi_velocity_1e5_m_per_s": 4.95, "resistivity_times_mean_free_path_1e-16_ohm_m2": 15.8, "lowest_plasma_frequency_eV": 3.87, "highest_plasma_frequency_eV": 4.55, "resistivity_times_mean_free_path_along_best_axis_1e-16_ohm_m2": 12.4, "resistivity_times_mean_free_path_along_worst_axis_1e-16_ohm_m2": 18.3}, "ground_state": {"method": "r²SCAN", "program": "dft", "energy_above_hull_meV_per_atom": 63, "magnetic_order": "none"}, "notes_on_the_results": {"notes": ["The plasma frequency is 3.87 eV in the ab plane and 4.55 along c, with a root mean square of 4.11. On their own k-mesh, these sums have 0.54 states per eV and atom at the Fermi level.", "The resistivity times λ is 18.3 × 10⁻¹⁶ Ω m² in the ab plane and 12.4 along c, with a harmonic mean of 15.8."]}, "run_times": {"this_property": ["r²SCAN single point with band energies (9 atoms, 336 k-points, bands at 62 k-points): 17 s on 4 vCPUs (AMD EPYC).", "r²SCAN single point with band energies, 6 runs (9 atoms, 336 k-points): from 9 s (bands at 146 k-points) to 27 s (bands at 1,024 k-points) on 16 vCPUs (AMD EPYC), summing to 1.7 min.", "BoltzTraP2, band interpolation and Boltzmann transport, 4 runs (9 atoms): from 5 s (6 bands, 62 irreducible k-points) to 10 s (6 bands, 1,024 irreducible k-points) on 4 vCPUs (AMD EPYC), summing to 27 s.", "Together these used 30 vCPU-minutes."]}}